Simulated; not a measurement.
{"formula": "Sc4Mg5Co2", "space_group": "P2/m", "property": "relaxed structure and formation energy", "method": {"name": "r²SCAN", "program": "dft", "known_error": "On magnetic metals in our tests, it missed measured formation enthalpies by 0.08 eV per atom and volumes by 2% on average. Its competing phases and elements may have used any of our builds. Put on one zero, their energies agreed within 0.13 meV per atom in nine of ten, but about one magnetic run in fifty ended in another state."}, "notes": ["A learned potential took the relaxation's first steps, and DFT finished it. No distortion of lower symmetry was looked for, except any that an order of spins or orbitals brings, so the crystal may be unstable against one.", "The hull is built from a list of measured and predicted phases of these elements, in the same method. Most of those were relaxed by a learned potential and then loosely by DFT, which in a few left the potential's cell as it was.", "In our tests the cohesive energies of 22 transition metals missed by 0.4 eV per atom on average, and a compound carries its elements' errors in proportion.", "The states at the Fermi level are averaged over about 0.1 eV.", "A label such as Sc1 counts that element's sites, in the structure's order.", "The formation energy is relative to hcp Sc (ferromagnetic in r²SCAN, unlike the real metal; the moments lower that metal by about 40 meV per Sc atom), hcp Mg and ferromagnetic fcc Co (lower in r²SCAN than its usual form).", "Our list of phases has no other structure of this formula, so none was compared.", "r²SCAN puts the magnetic metals Cr, Fe and Co too low in energy beside many of their compounds, so one that has been made can seem unstable, most of all where that element is among its competing phases. In our tests, the formation energies of CoSb, Co₂P, Zr₂Co, HfCo₂, FeGe, FeSi and Cr₃Si lay about 0.1 to 0.2 eV per atom above measured ones, but those of Pt's alloys with Cr or Fe (CrPt₃, FePt, FePt₃ and Fe₃Pt) lay about as far below.", "r²SCAN can give a metal moments that are too large, or that the real one lacks, and can choose the wrong order."], "caution": "Some of these results are doubtful; see the notes after them.", "structure": {"cell": {"a": 7.683, "b": 3.266, "c": 9.322, "beta": 94.6}, "sites": [["Sc", "2m", 0.3074, 0, 0.5547], ["Sc", "2m", 0.3284, 0, 0.171], ["Mg", "1b", 0, 0.5, 0], ["Mg", "2n", 0.0446, 0.5, 0.3357], ["Mg", "2n", 0.3313, 0.5, 0.857], ["Co", "2n", 0.4305, 0.5, 0.3663]], "relaxed_in": "r²SCAN", "before_relaxation": {"source": "a calculated one from the Alexandria database", "space_group": "P2/m", "cell": {"a": 7.644, "b": 3.308, "c": 9.232, "beta": 94.86}, "sites": [["Sc", "2m", 0.3106, 0, 0.5544], ["Sc", "2m", 0.3274, 0, 0.1711], ["Mg", "1b", 0, 0.5, 0], ["Mg", "2n", 0.0439, 0.5, 0.3366], ["Mg", "2n", 0.3328, 0.5, 0.8566], ["Co", "2n", 0.4277, 0.5, 0.3622]]}}, "values": {"formation_energy_eV_per_atom": -0.085, "energy_above_hull_meV_per_atom": 88, "cohesive_energy_eV_per_atom": 3.19, "band_gap_eV": 0.0, "states_at_fermi_level_per_eV_per_atom": 0.71, "unenhanced_sommerfeld_coefficient_mJ_per_K2_per_mol_of_atoms": 1.67, "density_g_per_cm3": 2.99, "volume_Å3_per_atom": 21.19, "magnetic_order": "antiferromagnetic", "kind_of_order_is_decided_in_this_method": false, "net_moment_μB_per_formula_unit": 0.0, "dimensions_of_bonding": 3, "is_polar": false, "nearest_neighbours_Å": {"Sc–Co": 2.52, "Mg–Co": 2.88, "Mg–Mg": 2.97}, "neighbours": {"Sc1": "4 Co (2 at 2.63 and 2 at 2.65 Å), 6 Mg (2 at 3.20, 2 at 3.25 and 2 at 3.39 Å) and 3 Sc (1 at 3.21 and 2 at 3.27 Å)", "Sc2": "2 Co at 2.52 Å (81° apart), 8 Mg at 3.11 to 3.35 Å and 2 Sc at 3.27 Å", "Mg1": "6 Mg (2 at 2.97, 2 at 3.12 and 2 at 3.27 Å) and 4 Sc at 3.31 Å", "Mg2": "1 Co at 2.96 Å, 5 Mg at 3.12 to 3.28 Å and 6 Sc (2 at 3.20, 2 at 3.21 and 2 at 3.39 Å)", "Mg3": "1 Co at 2.88 Å, 5 Mg at 2.97 to 3.57 Å and 6 Sc (2 at 3.11, 2 at 3.25 and 2 at 3.35 Å)", "Co": "6 Sc (2 at 2.52, 2 at 2.63 and 2 at 2.65 Å), 1 Co at 2.63 Å and 2 Mg at 2.88 and 2.96 Å"}, "lowest_mixture_of_other_formulas": [{"formula": "Sc2Mg2Co", "space_group": "I4/mmm", "share_of_atoms": 0.909, "formation_energy_eV_per_atom": -0.19, "structure_is_from": "Alexandria"}, {"formula": "Mg", "share_of_atoms": 0.091}], "energy_above_that_mixture_meV_per_atom": 88}, "notes_on_the_results": {"notes": ["The relaxed crystal is itself among the listed phases, one from Alexandria.", "The magnetic order is undecided, since the lowest states are too close to rank with confidence."]}, "run_times": {"relaxation_and_ground_state": ["The learned potential PET-OMat, first guess at the structure, which DFT may not use (11 atoms): 7 s on 4 vCPUs (Intel Xeon).", "r²SCAN single point, 2 runs (11 atoms): 14 s (48 k-points, spin-polarised) and 15 s (180 k-points, light settings) on 4 vCPUs (AMD EPYC).", "r²SCAN single point, 18 runs (spin-polarised): from 11 s (11 atoms, 200 k-points, light settings) to 57 s (22 atoms, 200 k-points) on 16 vCPUs, summing to 7.1 min.", "r²SCAN relaxation (11 atoms, 160 k-points, spin-polarised, 5 steps): 23 s on 16 vCPUs (AMD EPYC).", "r²SCAN single point, 5 runs (22 atoms, spin-polarised, light settings): from 32 s (90 k-points) to 2.8 min (108 k-points) on 16 vCPUs (AMD EPYC), summing to 9.0 min.", "r²SCAN single point with band energies (22 atoms, 200 k-points, bands at 168 k-points, spin-polarised): 97 s on 16 vCPUs (AMD EPYC).", "Together these used 4.9 vCPU-hours."]}}